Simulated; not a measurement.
{"formula": "C5H9NOS", "space_group": "P2_1/c", "property": "relaxed structure and formation energy", "method": {"name": "r²SCAN+rVV10", "program": "dft", "known_error": "On molecular and organic crystals with hydrogen in our tests, none with a Hubbard U, it put 14 formation energies 0.1 eV per atom below their measured enthalpies, and made volumes 5% too small, on average. Its competing phases and elements may have used any of our builds. Put on one zero, their energies agreed within 0.13 meV per atom in nine of ten, but about one magnetic run in fifty ended in another state."}, "notes": ["The hull is built from a list of measured and predicted phases of these elements, in the same method. Most of those were relaxed by a learned potential and then loosely by DFT, which in a few left the potential's cell as it was.", "The formation energy leaves out zero-point energy, which matters with so much hydrogen, and in our tests those of compounds rich in N–H bonds lay 0.06 to 0.19 eV per atom below their measured enthalpies.", "The cohesive energy is relative to free atoms, and not to free molecules.", "An organic compound can lie far above the hull and still keep, since its bonds change only over high barriers.", "The groups are judged by their atoms' distances, and leave out bonds to metals.", "A label such as C1 counts that element's sites, in the structure's order.", "The formation energy is relative to graphite, H₂ molecules, O₂ molecules, N₂ molecules and orthorhombic S₈.", "Our list of phases has no other structure of this formula, so none was compared.", "In a crystal of molecules, the gap in r²SCAN+rVV10 was typically 35 to 45% narrower than by G₀W₀ in our tests."], "values": {"formation_energy_eV_per_atom": -0.233, "energy_above_hull_meV_per_atom": 137, "cohesive_energy_eV_per_atom": 4.37, "band_gap_eV": 4.15, "gap_is_direct": false, "least_direct_gap_eV": 4.19, "density_g_per_cm3": 1.32, "volume_Å3_per_atom": 9.71, "magnetic_order": "none", "covalent_groups_of_non_metals_per_formula_unit": {"C5H9NOS": 1}, "dimensions_of_bonding": 0, "is_polar": false, "nearest_neighbours_Å": {"H–N": 1.03, "C–H": 1.09, "C–N": 1.32, "C–O": 1.34, "C–S": 1.67}, "neighbours": {"C1 and C4": "3 H at 1.09 Å and 1 C at 1.52 to 1.53 Å", "C2": "1 N at 1.47 Å and 3 C (1 at 1.52 and 2 at 1.53 Å)", "C3": "1 N at 1.32 Å, 1 O at 1.34 Å (N–C–O 111°) and 1 S at 1.67 Å", "C5": "2 H at 1.09 Å (112° apart), 1 O at 1.46 Å and 1 C at 1.53 Å (O–C–C 105°)", "H1, H3, H4, H5, H6, H7, H8 and H9": "1 C at 1.09 Å", "H2": "1 N at 1.03 Å, facing 1 S at 2.31 Å (N–H···S 172°)", "O": "2 C at 1.34 and 1.46 Å (108° apart)", "N": "1 H at 1.03 Å and 2 C at 1.32 and 1.47 Å (C–N–C 113°)", "S": "1 C at 1.67 Å"}, "lowest_mixture_of_other_formulas": [{"formula": "C", "share_of_atoms": 0.25}, {"formula": "(NH4)2S", "space_group": "Fm-3m", "share_of_atoms": 0.243, "formation_energy_eV_per_atom": -0.377, "structure_is_from": "OQMD"}, {"formula": "CH4", "space_group": "I-43m", "share_of_atoms": 0.221, "formation_energy_eV_per_atom": -0.258, "structure_is_from": "the Materials Project"}, {"formula": "H2O", "space_group": "R-3", "share_of_atoms": 0.176, "formation_energy_eV_per_atom": -1.067, "structure_is_from": "the Materials Project"}, {"formula": "(NH4)2S5", "space_group": "P2_1/c", "share_of_atoms": 0.11, "formation_energy_eV_per_atom": -0.3, "structure_is_from": "the Materials Project"}], "energy_above_that_mixture_meV_per_atom": 137}, "measured": ["Measured at 213 K: a = 5.751 Å, b = 17.022 Å, c = 8.518 Å and β = 122.80° (Gray et al., Zeitschrift für Kristallographie - New Crystal Structures 214, 230, 1999; COD 8101474). The relaxed volume is 5.8% smaller. In the measured cell, the relaxed fractional coordinates put every atom but H within 0.13 Å of its measured place, and every H within 0.35 Å. A measured place of H is often rough, above all where it was found with X-rays, which hardly see H and put it too near the atom that it is bonded to.", "Measured: volume 10.31 Å³/atom (213 K, diffraction)."], "structure": {"cell": {"a": 5.553, "b": 16.665, "c": 8.429, "beta": 122.18}, "sites": [["C", "4e", 0.0625, 0.1577, 0.3729], ["C", "4e", 0.2206, 0.6259, 0.2887], ["C", "4e", 0.221, 0.6222, 0.5649], ["C", "4e", 0.3756, 0.576, 0.2199], ["C", "4e", 0.4075, 0.6926, 0.424], ["H", "4e", 0.0271, 0.1935, 0.4672], ["H", "4e", 0.0653, 0.5259, 0.3812], ["H", "4e", 0.207, 0.1086, 0.453], ["H", "4e", 0.1648, 0.1956, 0.3196], ["H", "4e", 0.2462, 0.5248, 0.1378], ["H", "4e", 0.3589, 0.7522, 0.3615], ["H", "4e", 0.3662, 0.1788, 0.0078], ["H", "4e", 0.4182, 0.6121, 0.1295], ["H", "4e", 0.4237, 0.0535, 0.1625], ["O", "4e", 0.3421, 0.6926, 0.5707], ["N", "4e", 0.1727, 0.5795, 0.4181], ["S", "4e", 0.1479, 0.5979, 0.7273]], "relaxed_in": "r²SCAN+rVV10", "before_relaxation": {"source": "a measured one from the Crystallography Open Database", "space_group": "P2_1/c", "cell": {"a": 5.751, "b": 17.022, "c": 8.518, "beta": 122.8}, "sites": [["C", "4e", 0.0664, 0.1561, 0.3811], ["C", "4e", 0.2041, 0.6255, 0.2853], ["C", "4e", 0.2089, 0.621, 0.5605], ["C", "4e", 0.3575, 0.5745, 0.2242], ["C", "4e", 0.3859, 0.6905, 0.421], ["H", "4e", 0.0274, 0.1934, 0.45], ["H", "4e", 0.0844, 0.5338, 0.3879], ["H", "4e", 0.1725, 0.1126, 0.4619], ["H", "4e", 0.1717, 0.1818, 0.3374], ["H", "4e", 0.2337, 0.5344, 0.1387], ["H", "4e", 0.3366, 0.7416, 0.3582], ["H", "4e", 0.4184, 0.1801, 0.029], ["H", "4e", 0.4234, 0.6067, 0.1622], ["H", "4e", 0.4863, 0.0496, 0.1672], ["O", "4e", 0.3328, 0.6893, 0.5698], ["N", "4e", 0.1496, 0.5815, 0.4107], ["S", "4e", 0.1464, 0.5966, 0.7237]]}}, "notes_on_the_results": {"notes": ["DFT reaches this structure both by itself and after a learned potential has taken the relaxation's first steps. No distortion of lower symmetry was looked for, except any that an order of spins or orbitals brings, so the crystal may be unstable against one.", "Its volume ends 6% smaller than in the measured structure from which it began. The calculation leaves out thermal and zero-point expansion.", "The strongest bonds, judged by their lengths, form separate C₅H₉ONS groups, and the shortest contact between those is H–S at 2.31 Å. Between atoms other than H it is N–S at 3.33 Å.", "No moments survive from a start with parallel spins.", "The band gap is indirect, from the zone-boundary point k = (0, 0.5, 0) to the zone-boundary point k = (0.5, 0, 0). The least direct gap lies at the zone-boundary point k = (0.5, 0, 0). Here k is in the reciprocal axes of the conventional cell."]}, "run_times": {"relaxation_and_ground_state": ["The learned potential PET-MAD, first guess at the structure, which DFT may not use (68 atoms): 32 s on 4 vCPUs (AMD EPYC).", "r²SCAN+rVV10 single point, 2 runs (68 atoms, spin-polarised): 12 s (12 k-points) and 13 s (16 k-points) on 16 vCPUs (AMD EPYC).", "r²SCAN+rVV10 relaxation, 3 runs (68 atoms): from 13 s (10 k-points, 10 steps) to 29 s (12 k-points, 14 steps) on 16 vCPUs (AMD EPYC), summing to 65 s.", "r²SCAN+rVV10 single point with band energies, 2 runs (68 atoms, 16 k-points): 11 s (bands at 11 k-points) and 22 s (bands at 45 k-points) on 16 vCPUs (AMD EPYC).", "Together these used 35 vCPU-minutes."]}}